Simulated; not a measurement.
{"formula": "CoNiSi", "space_group": "Pnma", "property": "Raman spectrum", "method": {"name": "harmonic modes at Γ, from force constants by displacements in r²SCAN", "program": "The DFT code, with our own scripts for the modes and their symmetries", "known_error": "In our tests on 8 metals, half of 23 measured Raman lines were met within 2.1%, but three were 13 to 15% off."}, "notes": ["Only a few kinds of bond are examined in naming a mode's motion, so it may also stretch others.", "The lines' areas aren't calculated.", "The magnetic order has less symmetry than the atoms, and the modes are averaged over its domains, so any splitting that it causes is left out.", "Scattering by magnons is left out.", "The k-points can move a metal's low modes far: in our tests a denser mesh raised one by half in one metal, and made a large imaginary one real in another.", "The remaining notes are on the crystal's structure and ground state.", "r²SCAN puts the magnetic metals Cr, Fe and Co too low in energy beside many of their compounds, so one that has been made can seem unstable, most of all where that element is among its competing phases.", "r²SCAN can give a metal moments that are too large, or that the real one lacks, and can choose the wrong order."], "caution": "Some of these results are doubtful; see the notes after them.", "values": {"lines_allowed_by_symmetry": 18, "strongest_line_cm-1": null, "strongest_line_percent_of_area": null, "strongest_line_efficiency_1e-9_per_cm_per_sr": null, "total_efficiency_1e-9_per_cm_per_sr": null, "lines": [{"frequency_cm-1": 122, "symmetry": "Ag", "kinetic_energy_and_motion": "Co 57%, Ni 33%"}, {"frequency_cm-1": 154, "symmetry": "Ag", "kinetic_energy_and_motion": "Si 41%, Co 31%, Ni 28%"}, {"frequency_cm-1": 164, "symmetry": "B1g", "kinetic_energy_and_motion": "Co 81%"}, {"frequency_cm-1": 174, "symmetry": "B2g", "kinetic_energy_and_motion": "Ni 45%, Co 28%, Si 28%"}, {"frequency_cm-1": 186, "symmetry": "Ag", "kinetic_energy_and_motion": "Co 51%, Ni 43%"}, {"frequency_cm-1": 198, "symmetry": "B3g", "kinetic_energy_and_motion": "Co 75%"}, {"frequency_cm-1": 203, "symmetry": "B2g", "kinetic_energy_and_motion": "Ni 55%, Co 42%"}, {"frequency_cm-1": 206, "symmetry": "B1g", "kinetic_energy_and_motion": "Ni 72%, Si 23%"}, {"frequency_cm-1": 208, "symmetry": "B3g", "kinetic_energy_and_motion": "Ni 76%, Co 19%"}, {"frequency_cm-1": 233, "symmetry": "B2g", "kinetic_energy_and_motion": "Co 53%, Ni 46%"}, {"frequency_cm-1": 239, "symmetry": "Ag", "kinetic_energy_and_motion": "Ni 50%, Co 34%, Si 16%"}, {"frequency_cm-1": 287, "symmetry": "B2g", "kinetic_energy_and_motion": "Co 60%, Si 24%, Ni 16%"}, {"frequency_cm-1": 309, "symmetry": "B2g", "kinetic_energy_and_motion": "Si 58%, Ni 34%; stretches Ni–Si"}, {"frequency_cm-1": 314, "symmetry": "Ag", "kinetic_energy_and_motion": "Si 50%, Co 25%, Ni 24%; stretches Ni–Si and Co–Si"}, {"frequency_cm-1": 386, "symmetry": "B2g", "kinetic_energy_and_motion": "Si 87%; stretches Ni–Si and Co–Si"}, {"frequency_cm-1": 387, "symmetry": "Ag", "kinetic_energy_and_motion": "Si 77%, Ni 21%; stretches Ni–Si"}, {"frequency_cm-1": 406, "symmetry": "B3g", "kinetic_energy_and_motion": "Si 81%; stretches Co–Si and Ni–Si"}, {"frequency_cm-1": 413, "symmetry": "B1g", "kinetic_energy_and_motion": "Si 71%; stretches Co–Si"}], "optical_modes_by_where_symmetry_allows_them": {"Raman": "6Ag + 3B1g + 6B2g + 3B3g", "infrared": "5B1u + 2B2u + 5B3u", "neither Raman nor infrared": "3Au"}}, "structure": {"cell": {"a": 4.907, "b": 3.7, "c": 7.031}, "sites": [["Co", "4c", 0.0405, 0.25, 0.2119], ["Ni", "4c", 0.1727, 0.25, 0.561], ["Si", "4c", 0.2077, 0.25, 0.8875]], "relaxed_in": "r²SCAN", "starting_structure": "a calculated one from the Materials Project"}, "ground_state": {"method": "r²SCAN", "program": "dft", "energy_above_hull_meV_per_atom": 6, "magnetic_order": "antiferromagnetic", "kind_of_order_is_decided_in_this_method": false}, "notes_on_the_results": {"notes": ["In r²SCAN the crystal has no gap, so any laser would be in resonance.", "A separate calculation of its harmonic spectrum, by frozen waves, found no imaginary mode at its own wavevectors.", "The remaining notes are on the crystal's structure and ground state.", "The magnetic order is undecided, since the lowest states are too close to rank with confidence."]}, "run_times": {"this_property": ["r²SCAN finite-difference Γ-point phonons with their ground state (24 atoms, 360 k-points, spin-polarised): 3.8 h on 16 vCPUs (Intel Xeon)."]}}